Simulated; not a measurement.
{"reaction": "[Cu(C₂H₇NO)(H₂O)₄]²⁺ + C₂H₇NO ⇌ [Cu(C₂H₇NO)₂(H₂O)₂]²⁺ + 2 H₂O", "what": "Binding of C₂H₇NO, to give Cu(II) with 2 × ethanolamine, at a net charge of +2", "ligand": {"name": "ethanolamine", "as_a_neutral_molecule": "C₂H₇NO", "SMILES_without_its_movable_protons,_and_with_its_donors_numbered": "[NH2:1]CC[O-:2]"}, "about": "An equilibrium in water at 25 °C and infinite dilution, of the sort that decides what wet etches, cleans and polishes dissolve and keep in solution. A complex here has one central atom, and is given in its lowest form found, with whatever number of bound waters that has. Ions and ligands are crossed to fill series, so many of these species would really precipitate, polymerise or react further, or form too slowly to be seen, and none of that is considered.", "series": ["Binding of C₂H₇NO, to give M(II) with 2 × ethanolamine, at a net charge of +2", "Binding of L, with a charge of 0, to give Cu(II) with 2 × L, at a net charge of +2", "Binding of C₂H₇NO, to give Cu(II) with n × ethanolamine, at a net charge of +2"], "method": {"solvent": "There are two models of the water, both inside a continuum. The fuller one gives each solute 12 explicit outer waters, beyond any that are bound to its centre. The other has no outer waters. The continuum has no hydrogen bonds, and hydrates small or highly charged ions too weakly, so without outer waters a reaction that neutralises charge is often too favourable by many powers of ten.", "structures": "The learned potential OrbMol-v2, with a cheap continuum and corrections from DFT, searched the number of bound waters, the donors, the protons' places, the shape and the conformation. The lowest forms were then relaxed in B3LYP-D4 by PySCF, in C-PCM water with SMD's radii, with def2-SVP on H to F, def2-TZVP on heavier atoms (less the main groups' f functions), and diffuse functions on N, chalcogens and halogens. They were ranked by their free energy in ωB97M-V, the main method, less 8 kJ/mol for each bound water, which is our estimate of its gain from outer waters. The lowest was given outer waters, as were any close second and any likely form with one or two more bound waters, which may last only among outer ones. The lowest of those was then taken, by that method and the potential's vibrations, or by DFT's own where those were in doubt. It's used in every method. The model with no outer waters uses the form from which that cluster was begun, which needn't be its own lowest. Except under its clusters, a species is described below as it is with no outer waters.", "outer_waters": "The learned potential searched about 250 arrangements of the outer waters on that form, and B3LYP-D4 relaxed the whole of the likeliest cluster in which the solute keeps its protons and ligands. Its vibrations are from one-sided differences of DFT's forces, less the potential's estimate of their anharmonic error. A solute X has the chemical potential of X(H₂O)₁₂, less that of (H₂O)₁₂ at a twelfth of the liquid's concentration. One minimum so stands for the liquid's many arrangements. Bound waters may come off as it relaxes, which leaves more than 12 outer ones, and those further ones are subtracted at water's own chemical potential. The solute's conformation isn't searched again among the waters, so it may keep an inner hydrogen bond that they would really open. A free ligand, or an ion with only water's ligands, usually has the mean of two or three independent searches. Any CCSD(T) value with outer waters is ωB97M-V's, plus what CCSD(T) changes in the reaction without them, in which each proton is for this counted as H₃O⁺ less H₂O. There is none if a species has another form among the waters.", "free_energies": "All methods share the terms for nuclear motion: a rigid rotor with B3LYP-D4's unscaled harmonic vibrations, from differences of its forces, with Grimme's free-rotor entropy for modes under about 100 cm⁻¹. Small imaginary wavenumbers, which waters' nearly free turns often give, count as real. The terms include the spin's multiplicity and the symmetry number, which for a complex and its clusters is that of its donors on the nearest ideal polyhedron, halved if it's chiral and its ligand isn't. A linear complex has the whole molecule's, if that is larger. Other forms, conformers and orbital degeneracy aren't counted. Solutes are at 1 mol/L, and water is the pure liquid.", "energies": "Final energies are single points by PySCF, in the def2-TZVPD basis with density fitting, in SMD's continuum of water at 25 °C, with SMD18's radii for Br and I and at least 2 Å for each metal. Elements past Kr have def2's scalar-relativistic core potentials, and there is no other relativity, no spin–orbit coupling and no counterpoise correction. The second continuum is C-PCM, with 1.2 times the van der Waals radii (1.32 Å for H, and at least 2.4 Å for metals) and no surface tensions. The values in a vacuum are on the same structures. There most ions with two or more negative charges don't bind their last electrons, which only the basis holds in. Open shells are unrestricted. Several fillings of the centre's open shell were tried where its levels lie close.", "water": "With outer waters, a water molecule's chemical potential is the step from (H₂O)₁₂ to (H₂O)₁₃, by the means of about 16 searches of each. Without them, it's that of one molecule in the continuum, at 55.34 mol/L.", "properties": "Charges, spins and Wiberg's bond orders are of ωB97M-V's orbitals in SMD, in intrinsic atomic orbitals that are built on the free atoms' Hartree–Fock orbitals. The frontier levels are that calculation's too, where the lowest empty one is often a diffuse state, and the dipole is about the centre of mass.", "tests": "Of 464 species that were searched again with twice the starts, 13 came out over 14 kJ/mol lower with outer waters, which is 2.5 powers of ten in a constant, and 13 as much higher. The largest fall was 25 kJ/mol. Of 925 searches of outer waters on ions that had several, 1 ended over 25 kJ/mol above their middle one, or the lower of two. Such a stray is left out, but wouldn't be noticed in a complex with a ligand, which nearly always has only one. In 189 reactions with no outer waters, ωB97M-V/def2-QZVPPD was 2.9 kJ/mol from the main method on average (4.2% of their free energies' mean size). In 189 reactions with no outer waters, ωB97M-V by Psi4 was 0.9 kJ/mol from the main method on average (1.3% of their free energies' mean size).", "runs": "The runs below include those on rival forms, whose warnings needn't apply to the forms that are used."}, "results": [{"model": "with 12 outer waters", "equation": "[Cu(C₂H₇NO)(H₂O)₄]²⁺ + C₂H₇NO ⇌ [Cu(C₂H₇NO)₂(H₂O)₂]²⁺ + 2 H₂O", "known_error": "Against 553 binding constants that were measured, or follow from measured constants, ωB97M-V's values with 12 outer waters were 2.5 powers of ten off on average (50% of their mean size), with a mean error of +1.8. The other methods' average misses were: PBE0-D3(BJ) 3.3, r²SCAN-D4 2.9, CCSD(T) 2.5 (on 131). Between like-charged cases that differ only in the ion or the ligand, the 2741 changes were off by 67% of their measured mean size, and 92% of the 1754 of a power of ten or more had the right sign. Within one oxidation state, the 2708 changes were off by 67% of their measured mean size, and 92% of the 1736 of a power of ten or more had the right sign. The check of ωB97M-V, whose marks were 2 powers of ten, 50% and 85%, was missed. For the 172 with a ligand that we class, like this one, as binding by two donors, the mean error was +2.3, with a standard deviation of 1.8. For the 78 with this case's charges, the mean error was +2.4, with a standard deviation of 1.8. For the 59 with this ion, the mean error was +2.8, with a standard deviation of 2.0. Too few have this ligand to give an error for those.", "scatter": "Independent searches of one solute's outer waters scatter by about 6 kJ/mol, which here is a standard deviation of about 1.5 in the value.", "log₁₀ K of binding": {"ωB97M-V": 6.6, "PBE0-D3(BJ)": 6.6, "r²SCAN-D4": 6.1}, "agreement": "The 3 methods agree in sign, and span 0.5, or 8% of ωB97M-V's value. They share the structures and the model of the water, whose errors aren't in that spread."}, {"model": "with no outer waters", "equation": "[Cu(C₂H₇NO)(H₂O)₄]²⁺ + C₂H₇NO ⇌ [Cu(C₂H₇NO)₂(H₂O)₂]²⁺ + 2 H₂O", "known_error": "Against 553 binding constants that were measured, or follow from measured constants, ωB97M-V's values with no outer waters were 9.3 powers of ten off on average (185% of their mean size), with a mean error of +9.3. The other methods' average misses were: PBE0-D3(BJ) 10.0, r²SCAN-D4 10.1, LC-ωPBE-D3(BJ) 10.4, CCSD(T) 9.1 (on 188). Between like-charged cases that differ only in the ion or the ligand, the 2741 changes were off by 121% of their measured mean size, and 93% of the 1754 of a power of ten or more had the right sign. Within one oxidation state, the 2708 changes were off by 120% of their measured mean size, and 93% of the 1736 of a power of ten or more had the right sign. The check of ωB97M-V, whose marks were 2 powers of ten, 50% and 85%, was missed. For the 172 with a ligand that we class, like this one, as binding by two donors, the mean error was +9.8, with a standard deviation of 4.6. For the 78 with this case's charges, the mean error was +4.3, with a standard deviation of 3.5. For the 59 with this ion, the mean error was +9.6, with a standard deviation of 5.4. Too few have this ligand to give an error for those.", "log₁₀ K of binding": {"ωB97M-V": 8.2, "PBE0-D3(BJ)": 8.8, "r²SCAN-D4": 8.6, "LC-ωPBE-D3(BJ)": 10.0}, "agreement": "The 4 methods agree in sign, and span 1.8, or 22% of ωB97M-V's value. They share the structures and the model of the water, whose errors aren't in that spread.", "in_another_continuum": {"ωB97M-V in C-PCM": 9.6}}], "free_energy's_parts_kJ_per_mol": {"ωB97M-V energy in a vacuum": -70.2, "ωB97M-V SMD solvation": 23.0, "B3LYP-D4 nuclear motion, with spin and symmetry": 0.2, "total with no outer waters": -47.0, "ωB97M-V change to the model with outer waters": 9.4, "total with 12 outer waters": -37.6}, "species": [{"species": "[Cu(C₂H₇NO)(H₂O)₄]²⁺", "spin": "doublet", "spins_tried": ["doublet"], "ωB97M-V_⟨S²⟩": 0.752, "coordination_number": 6, "shape": "octahedral", "opposite_each_other": ["H₂O and H₂O", "H₂O and alcohol OH of C₂H₇NO", "H₂O and amine N of C₂H₇NO"], "bonds_to_the_centre": [{"donor": "amine N of C₂H₇NO", "B3LYP-D4_lengths_Å": [1.991], "ωB97M-V_bond_orders": [0.3]}, {"donor": "alcohol OH of C₂H₇NO", "B3LYP-D4_lengths_Å": [2.099], "ωB97M-V_bond_orders": [0.15]}, {"donor": "H₂O", "B3LYP-D4_lengths_Å": [2.018, 2.09, 2.308, 2.322], "ωB97M-V_bond_orders": [0.17, 0.14, 0.08, 0.07]}], "ωB97M-V_charges_e": {"Cu": 1.42, "C₂H₇NO": 0.29, "H₂O, on average": 0.07}, "ωB97M-V_spin_on_the_centre": 0.76, "the_ligands'_movable_protons_are_on": {"alcohol O, bound to the centre": 1}, "most_positive_proton": {"on": "O", "ωB97M-V_charge_e": 0.441, "B3LYP-D4_bond_length_Å": 0.972}, "ωB97M-V_levels_eV": {"highest filled": -10.794, "lowest empty": -0.861}, "ωB97M-V_dipole_D": 4.48, "ωB97M-V_SMD_solvation_energy_kJ_per_mol": -859.8, "B3LYP-D4_zero_point_energy_kJ_per_mol": 521.4, "symmetry_number": 1, "searched": {"relaxations by the learned potential": 528, "constitutions ranked by DFT": 51, "forms that DFT began to relax": 12}, "other_forms": [{"form": "[Cu(C₂H₇NO)(H₂O)₃]²⁺", "spin": "doublet", "shape": "square pyramidal", "donors": {"amine N of C₂H₇NO": 1, "alcohol OH of C₂H₇NO": 1, "H₂O": 3}, "the_ligands'_movable_protons_are_on": {"alcohol O, bound to the centre": 1}, "free_energy_above_it_with_no_outer_waters_kJ_per_mol": {"ωB97M-V": 4.1, "PBE0-D3(BJ)": 0.8, "r²SCAN-D4": 3.8, "LC-ωPBE-D3(BJ)": -1.9}}, {"form": "[Cu(C₂H₇NO)(H₂O)₅]²⁺", "spin": "doublet", "shape": "octahedral", "donors": {"amine N of C₂H₇NO": 1, "H₂O": 5}, "the_ligands'_movable_protons_are_on": {"alcohol O": 1}, "free_energy_above_it_with_no_outer_waters_kJ_per_mol": {"ωB97M-V": 21.4, "PBE0-D3(BJ)": 18.6, "r²SCAN-D4": 16.8, "LC-ωPBE-D3(BJ)": 25.6}}, {"form": "[Cu(C₂H₇NO)(H₂O)₄]²⁺", "spin": "doublet", "shape": "square pyramidal", "donors": {"amine N of C₂H₇NO": 1, "H₂O": 4}, "the_ligands'_movable_protons_are_on": {"alcohol O": 1}, "free_energy_above_it_with_no_outer_waters_kJ_per_mol": {"ωB97M-V": 29.4, "PBE0-D3(BJ)": 24.2, "r²SCAN-D4": 25.3, "LC-ωPBE-D3(BJ)": 28.3}}], "forms_compared_with_outer_waters": {"about": "Each is from its own search, and as DFT left it. Their free energies are by ωB97M-V and the learned potential's vibrations, and are unsure by about 10 kJ/mol. ", "forms": [{"form": "[Cu(C₂H₇NO)(H₂O)₄]²⁺", "spin": "doublet", "shape": "octahedral", "donors": {"amine N of C₂H₇NO": 1, "alcohol OH of C₂H₇NO": 1, "H₂O": 4}, "the_ligands'_movable_protons_are_on": {"alcohol O, bound to the centre": 1}, "free_energy_kJ_per_mol": 0}, {"form": "[Cu(C₂H₇NO)(H₂O)₅]²⁺", "spin": "doublet", "shape": "octahedral", "donors": {"amine N of C₂H₇NO": 1, "H₂O": 5}, "the_ligands'_movable_protons_are_on": {"alcohol O": 1}, "free_energy_kJ_per_mol": 18}]}, "its_clusters_with_outer_waters": [{"hydrogen_bonds_given_to_the_outer_waters": 10, "hydrogen_bonds_taken_from_them": 4, "ωB97M-V_charge_on_them_e": 0.46, "B3LYP-D4_bonds_to_the_centre_Å": {"amine N of C₂H₇NO": [2.009], "alcohol OH of C₂H₇NO": [2.11], "H₂O": [2.006, 2.055, 2.327, 2.489]}, "ωB97M-V_chemical_potential_less_that_with_no_outer_waters_kJ_per_mol": -21.2}]}, {"species": "C₂H₇NO", "spin": "singlet", "the_ligands'_movable_protons_are_on": {"alcohol O": 1}, "most_positive_proton": {"on": "O", "ωB97M-V_charge_e": 0.397, "B3LYP-D4_bond_length_Å": 0.97}, "ωB97M-V_most_negative_donor's_charge_e": -0.72, "ωB97M-V_levels_eV": {"highest filled": -9.259, "lowest empty": 1.244}, "ωB97M-V_dipole_D": 1.69, "ωB97M-V_SMD_solvation_energy_kJ_per_mol": -39.8, "B3LYP-D4_zero_point_energy_kJ_per_mol": 255.5, "symmetry_number": 1, "searched": {"relaxations by the learned potential": 132, "constitutions ranked by DFT": 2, "forms that DFT began to relax": 4}, "its_clusters_with_outer_waters": [{"hydrogen_bonds_given_to_the_outer_waters": 1, "hydrogen_bonds_taken_from_them": 3, "ωB97M-V_charge_on_them_e": -0.17, "ωB97M-V_chemical_potential_less_that_with_no_outer_waters_kJ_per_mol": 5.1}, {"hydrogen_bonds_given_to_the_outer_waters": 2, "hydrogen_bonds_taken_from_them": 3, "ωB97M-V_charge_on_them_e": -0.16, "ωB97M-V_chemical_potential_less_that_with_no_outer_waters_kJ_per_mol": 7.3}, {"hydrogen_bonds_given_to_the_outer_waters": 1, "hydrogen_bonds_taken_from_them": 2, "ωB97M-V_charge_on_them_e": -0.12, "ωB97M-V_chemical_potential_less_that_with_no_outer_waters_kJ_per_mol": 11.8}]}, {"species": "[Cu(C₂H₇NO)₂(H₂O)₂]²⁺", "spin": "doublet", "spins_tried": ["doublet"], "ωB97M-V_⟨S²⟩": 0.752, "coordination_number": 6, "shape": "octahedral", "opposite_each_other": ["H₂O and alcohol OH of C₂H₇NO", "H₂O and alcohol OH of C₂H₇NO", "amine N of C₂H₇NO and amine N of C₂H₇NO"], "bonds_to_the_centre": [{"donor": "amine N of C₂H₇NO", "B3LYP-D4_lengths_Å": [1.994, 1.995], "ωB97M-V_bond_orders": [0.26, 0.26]}, {"donor": "alcohol OH of C₂H₇NO", "B3LYP-D4_lengths_Å": [2.216, 2.231], "ωB97M-V_bond_orders": [0.1, 0.1]}, {"donor": "H₂O", "B3LYP-D4_lengths_Å": [2.224, 2.241], "ωB97M-V_bond_orders": [0.1, 0.1]}], "ωB97M-V_charges_e": {"Cu": 1.38, "C₂H₇NO, on average": 0.25, "H₂O, on average": 0.06}, "ωB97M-V_spin_on_the_centre": 0.74, "the_ligands'_movable_protons_are_on": {"alcohol O, bound to the centre": 2}, "most_positive_proton": {"on": "O", "ωB97M-V_charge_e": 0.428, "B3LYP-D4_bond_length_Å": 0.971}, "ωB97M-V_levels_eV": {"highest filled": -10.274, "lowest empty": -0.677}, "ωB97M-V_dipole_D": 4.22, "ωB97M-V_SMD_solvation_energy_kJ_per_mol": -815.0, "B3LYP-D4_zero_point_energy_kJ_per_mol": 659.2, "symmetry_number": 1.0, "searched": {"relaxations by the learned potential": 440, "constitutions ranked by DFT": 64, "forms that DFT began to relax": 10}, "other_forms": [{"form": "[Cu(C₂H₇NO)₂(H₂O)₃]²⁺", "spin": "doublet", "shape": "octahedral", "donors": {"amine N of C₂H₇NO": 2, "alcohol OH of C₂H₇NO": 1, "H₂O": 3}, "the_ligands'_movable_protons_are_on": {"alcohol O": 1, "alcohol O, bound to the centre": 1}, "free_energy_above_it_with_no_outer_waters_kJ_per_mol": {"ωB97M-V": 14.9, "PBE0-D3(BJ)": 12.4, "r²SCAN-D4": 11.0, "LC-ωPBE-D3(BJ)": 18.5}}, {"form": "[Cu(C₂H₇NO)₂(H₂O)]²⁺", "spin": "doublet", "shape": "square pyramidal", "donors": {"amine N of C₂H₇NO": 2, "alcohol OH of C₂H₇NO": 2, "H₂O": 1}, "the_ligands'_movable_protons_are_on": {"alcohol O, bound to the centre": 2}, "free_energy_above_it_with_no_outer_waters_kJ_per_mol": {"ωB97M-V": 2.0, "PBE0-D3(BJ)": -1.0, "r²SCAN-D4": 2.0, "LC-ωPBE-D3(BJ)": -4.3}}], "B3LYP-D4_harmonic_wavenumbers_cm⁻¹": "45 52 56 60 75 88 98 99 126 145 155 162 225 241 243 251 259 311 328 390 392 402 411 457 470 493 512 526 534 658 684 877 879 893 894 1004 1007 1022 1023 1075 1077 1098 1100 1169 1172 1227 1230 1285 1285 1317 1319 1388 1388 1439 1440 1451 1452 1472 1473 1576 1578 1580 1581 3048 3050 3070 3071 3110 3112 3132 3133 3471 3472 3543 3544 3754 3755 3780 3782 3831 3831", "B3LYP-D4_atoms_Å": "Cu 0.000 0.000 0.000; N 1.612 -0.363 1.117; C 1.911 0.802 1.983; C 0.626 1.313 2.601; O -0.272 1.597 1.511; H 1.426 -1.194 1.686; H 2.419 -0.589 0.529; H 2.628 0.535 2.775; H 2.363 1.583 1.355; H 0.178 0.552 3.261; H 0.816 2.226 3.185; N -1.556 0.580 -1.105; C -1.216 1.799 -1.876; C 0.158 1.639 -2.495; O 1.068 1.350 -1.418; H -2.375 0.747 -0.515; H -1.804 -0.186 -1.737; H -1.961 1.992 -2.663; H -1.218 2.650 -1.181; H 0.166 0.809 -3.220; H 0.457 2.566 -3.009; O 0.358 -1.740 -1.337; O -1.228 -1.409 1.236; H -1.174 1.723 1.844; H 1.909 1.019 -1.772; H 0.995 -1.532 -2.040; H 0.742 -2.501 -0.873; H -1.766 -0.942 1.895; H -1.868 -1.909 0.704", "forms_compared_with_outer_waters": {"about": "Each is from its own search, and as DFT left it. Their free energies are by ωB97M-V and the learned potential's vibrations, and are unsure by about 10 kJ/mol. ", "forms": [{"form": "[Cu(C₂H₇NO)₂(H₂O)₂]²⁺", "spin": "doublet", "shape": "octahedral", "donors": {"amine N of C₂H₇NO": 2, "alcohol OH of C₂H₇NO": 2, "H₂O": 2}, "the_ligands'_movable_protons_are_on": {"alcohol O, bound to the centre": 2}, "free_energy_kJ_per_mol": 0}, {"form": "[Cu(C₂H₇NO)₂(H₂O)₃]²⁺", "spin": "doublet", "shape": "octahedral", "donors": {"amine N of C₂H₇NO": 2, "alcohol OH of C₂H₇NO": 1, "H₂O": 3}, "the_ligands'_movable_protons_are_on": {"alcohol O": 1, "alcohol O, bound to the centre": 1}, "free_energy_kJ_per_mol": 14}]}, "its_clusters_with_outer_waters": [{"hydrogen_bonds_given_to_the_outer_waters": 9, "hydrogen_bonds_taken_from_them": 2, "ωB97M-V_charge_on_them_e": 0.38, "B3LYP-D4_bonds_to_the_centre_Å": {"amine N of C₂H₇NO": [2.004, 2.015], "alcohol OH of C₂H₇NO": [2.09, 2.44], "H₂O": [2.122, 2.341]}, "ωB97M-V_chemical_potential_less_that_with_no_outer_waters_kJ_per_mol": -21.8}], "the_first_cluster's_B3LYP-D4_atoms_Å": "Cu 0.000 0.000 0.000; N 1.522 -0.753 1.065; C 2.088 0.257 1.986; C 0.985 0.960 2.755; O 0.117 1.614 1.826; H 1.188 -1.560 1.597; H 2.263 -1.104 0.453; H 2.790 -0.211 2.694; H 2.650 0.988 1.386; H 0.413 0.229 3.351; H 1.432 1.693 3.448; N -1.413 1.025 -1.007; C -0.793 2.181 -1.694; C 0.558 1.758 -2.237; O 1.282 1.202 -1.132; H -2.156 1.332 -0.376; H -1.853 0.400 -1.688; H -1.434 2.558 -2.505; H -0.660 2.985 -0.955; H 0.442 0.999 -3.029; H 1.100 2.622 -2.650; O -0.028 -1.765 -1.537; O -1.444 -1.018 1.175; H -0.800 1.599 2.177; H 2.153 0.805 -1.428; H 0.712 -1.712 -2.188; H 0.104 -2.624 -1.070; H -1.781 -0.364 1.835; H -2.251 -1.245 0.628; O 2.945 -3.724 -1.420; H 2.115 -3.907 -0.927; H 2.662 -3.143 -2.159; O -2.456 1.094 2.594; H -2.827 1.076 3.489; H -3.224 1.165 1.969; O -2.423 -1.467 -2.729; H -1.519 -1.690 -2.382; H -2.635 -2.147 -3.386; O -4.442 0.991 0.759; H -4.203 0.155 0.288; H -4.493 1.672 0.072; O 4.268 -1.764 -0.081; H 3.864 -2.556 -0.524; H 5.202 -1.982 0.055; O 2.121 -1.736 -3.229; H 2.701 -0.995 -2.920; H 2.074 -1.671 -4.194; O -0.237 -3.196 2.274; H -0.797 -3.739 2.849; H -0.804 -2.444 1.972; O 5.562 1.783 -2.765; H 5.634 1.827 -3.732; H 5.436 2.705 -2.489; O -5.209 -3.567 0.356; H -5.034 -4.362 -0.172; H -6.155 -3.393 0.225; O 3.551 0.125 -1.900; H 3.931 -0.488 -1.220; H 4.278 0.718 -2.208; O -3.629 -1.407 -0.293; H -3.312 -1.488 -1.227; H -4.197 -2.192 -0.109; O 0.473 -4.097 -0.173; H -0.030 -4.890 -0.412; H 0.215 -3.878 0.760"}], "run_times": ["a search by a learned potential (OrbMol-v2, with a cheap continuum), with single points by B3LYP-D4 in C-PCM water in PySCF, 3 runs (3 to 27 atoms): 18 to 472 s each on 8 vCPUs (AMD EPYC).", "relaxation of the likeliest forms by B3LYP-D4 in C-PCM water, in PySCF, 4 runs (27 to 35 atoms): 244 to 994 s each on 16 vCPUs (AMD EPYC).", "a search by a learned potential (OrbMol-v2, with a cheap continuum), with single points and forces by B3LYP-D4 in C-PCM water in PySCF, 2 runs (27 atoms): 770 to 836 s each on 8 vCPUs (AMD EPYC).", "relaxation of the likeliest forms by B3LYP-D4 in C-PCM water, in PySCF, 2 runs (24 atoms): 256 to 378 s each on 8 vCPUs (Intel Xeon).", "relaxation of the likeliest forms by B3LYP-D4 in C-PCM water, in PySCF, 2 runs (3 to 11 atoms): 17 to 141 s each on 4 vCPUs (AMD EPYC, Intel Xeon).", "vibrations by B3LYP-D4 in C-PCM water, in PySCF, 2 runs (3 to 11 atoms): 5 to 93 s each on 4 vCPUs (AMD EPYC).", "def2-TZVPD single points in PySCF, in four functionals in SMD water, and in ωB97M-V also in C-PCM and a vacuum, 15 runs (3 to 29 atoms): 11 to 1,930 s each on 4 vCPUs (AMD EPYC, Intel Xeon).", "vibrations by B3LYP-D4 in C-PCM water, in PySCF, 7 runs (21 to 29 atoms): 622 to 1,632 s each on 16 vCPUs (AMD EPYC, Intel Xeon).", "a search of outer waters by a learned potential (OrbMol-v2, with a cheap continuum), 7 runs (47 to 68 atoms): 714 to 1,918 s each on 32 vCPUs (AMD EPYC).", "relaxation with outer waters by B3LYP-D4 in C-PCM water, in PySCF, 4 runs (60 to 68 atoms): 1,067 to 1,881 s each on 32 vCPUs (AMD EPYC).", "def2-TZVPD single points in PySCF, in three functionals in SMD water, 4 runs (60 to 68 atoms): 1,012 to 2,049 s each on 32 vCPUs (AMD EPYC, Intel Xeon).", "vibrations with outer waters by B3LYP-D4 in C-PCM water, in PySCF, 12 runs (47 to 65 atoms): 1,372 to 3,615 s each on 32 vCPUs (AMD EPYC, Intel Xeon).", "relaxation with outer waters by B3LYP-D4 in C-PCM water, in PySCF, 3 runs (47 atoms): 538 to 702 s each on 16 vCPUs (AMD EPYC, Intel Xeon).", "def2-TZVPD single points in PySCF, in three functionals in SMD water, 3 runs (47 atoms): 525 to 558 s each on 16 vCPUs (AMD EPYC, Intel Xeon).", "a search by a learned potential (OrbMol-v2, with a cheap continuum), with single points and forces by B3LYP-D4 in C-PCM water in PySCF, 2 runs (35 atoms): 1,267 to 1,281 s each on 16 vCPUs (AMD EPYC).", "def2-TZVPD single points in PySCF, in four functionals in SMD water, and in ωB97M-V also in C-PCM and a vacuum, 2 runs (32 to 35 atoms): 981 to 1,623 s each on 8 vCPUs (AMD EPYC, Intel Xeon).", "vibrations by B3LYP-D4 in C-PCM water, in PySCF (32 atoms): 845 s on 32 vCPUs (AMD EPYC)."]}